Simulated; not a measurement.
{"formula": "Y2O3", "space_group": "P-3m1", "property": "lattice thermal conductivity", "of": {"temperature_K": 300}, "method": {"name": "the phonons' Boltzmann equation with three-phonon, four-phonon and isotope scattering, and wave-like tunnelling between branches, on forces from r²SCAN", "program": "The DFT code, phono3py 4.13 and FourPhonon 1.3, with our own scripts for the force constants", "known_error": "In our test of r²SCAN near 300 K on 44 crystals that are bonded in three dimensions, it lay typically 13% above single crystals' measured values and 50% above polycrystals', and one in ten was off by a factor of 2."}, "notes": ["The conductivity is a mean over directions, for the perfect lattice as it is at 0 K, whether or not that survives to this temperature.", "The force constants were fitted to the forces in 114 randomly displaced supercells, with Born charges found by perturbation theory with r²SCAN.", "The strongest bonds set the cubic forces' share, which says little of a loosely held atom.", "The carriers' medians are weighted by the heat that each mode carries, and that of the free path needn't be the product of the other two. These medians follow whichever modes still carry the heat, so more scattering can raise them.", "Branches are counted from the lowest at each wavevector.", "The phonons' mesh has 3,179 wavevectors, and a listed mode's share of the heat is that of all its equivalent wavevectors together. The modes nearest Γ also stand for the longer waves that the mesh misses, so their shares, and those of the lowest frequencies, depend on the mesh.", "Tunnelling between branches is in the conductivity, and is left out of the shares of the heat and of the medians.", "The grains' walls are taken to scatter every phonon. The values by axis within one grain have the bulk crystal's tunnelling.", "An element's sites are numbered in the order in which the structure lists them.", "Wavevectors q are in the reciprocal axes of the conventional cell.", "The remaining notes are on the crystal's structure and ground state.", "The gap in r²SCAN is typically 20 to 30% too narrow, by our tests."], "caution": "The crystal's structure or ground state is in some doubt; see the notes after the results.", "values": {"conductivity_W_per_m_K": 5.9, "conductivity_by_axis_W_per_m_K": {"a": 5.8, "b": 5.8, "c": 5.9}, "isotopically_pure_conductivity_W_per_m_K": 5.9, "conductivity_in_100_nm_grains_W_per_m_K": 4.5, "conductivity_by_axis_within_one_100_nm_grain_W_per_m_K": {"a": 4.7, "b": 4.7, "c": 4.3}, "frequency_below_which_heat_is_carried_in_100_nm_grains_cm-1": {"50%": 111, "90%": 366}, "percent_of_heat_by_the_lowest_three_branches_in_100_nm_grains": 62, "lattice_thermal_diffusivity_mm2_per_s": 2.4, "isochoric_heat_capacity_MJ_per_m3_K": 2.48, "heat_carriers": {"median_free_path_nm": 12, "median_speed_km_per_s": 3.9, "median_lifetime_ps": 3.2, "percent_of_heat_capacity_that_carries_half_the_heat": 1.7}, "frequency_below_which_heat_is_carried_cm-1": {"50%": 87, "90%": 323}, "percent_of_heat_by_frequency_cm-1": {"0 to 50": 27, "50 to 100": 29, "100 to 150": 16, "150 to 200": 8, "200 to 250": 4, "250 to 300": 5, "300 to 350": 3, "350 to 400": 3, "400 to 450": 3, "over 450": 3}, "percent_of_heat_by_branch": {"1": 19, "2": 30, "3": 22, "4": 3, "5": 7, "6": 3, "7 to 15": 17}, "modes_that_carry_the_most_heat": [{"branch": 2, "at": "q = (0, 1/17, 1/11)", "equivalent_wavevectors": 6, "frequency_cm-1": 37, "speed_km_per_s": 4.5, "lifetime_ps": 75, "percent_of_heat": 5.1}, {"branch": 3, "at": "q = (1/17, 0, 0)", "equivalent_wavevectors": 6, "frequency_cm-1": 43, "speed_km_per_s": 7.4, "lifetime_ps": 19, "percent_of_heat": 4.2}, {"branch": 1, "at": "q = (0, 1/17, 1/11)", "equivalent_wavevectors": 6, "frequency_cm-1": 29, "speed_km_per_s": 4.7, "lifetime_ps": 38, "percent_of_heat": 2.7}, {"branch": 1, "at": "q = (1/17, 0, 0)", "equivalent_wavevectors": 6, "frequency_cm-1": 19, "speed_km_per_s": 4.3, "lifetime_ps": 34, "percent_of_heat": 2.6}, {"branch": 3, "at": "q = (1/17, 0, 1/11)", "equivalent_wavevectors": 6, "frequency_cm-1": 61, "speed_km_per_s": 7.5, "lifetime_ps": 12, "percent_of_heat": 2.3}, {"branch": 2, "at": "q = (1/17, 1/17, 1/11)", "equivalent_wavevectors": 12, "frequency_cm-1": 45, "speed_km_per_s": 5.1, "lifetime_ps": 13, "percent_of_heat": 1.8}, {"branch": 3, "at": "q = (0, 0, 1/11)", "equivalent_wavevectors": 2, "frequency_cm-1": 30, "speed_km_per_s": 5.7, "lifetime_ps": 37, "percent_of_heat": 1.4}, {"branch": 2, "at": "q = (1/17, 0, 0)", "equivalent_wavevectors": 6, "frequency_cm-1": 23, "speed_km_per_s": 4.3, "lifetime_ps": 18, "percent_of_heat": 1.4}], "heat_capacity_weighted_anharmonic_linewidth_percent_of_frequency": 3.4, "cubic_forces_at_classical_thermal_displacements_percent_of_harmonic": 14, "four_phonon_percent_of_heat_carrying_phonons_scattering": 13, "tunnelling_percent_of_conductivity": 6}, "measured": ["Measured on Y2O3 (bixbyite, Ia-3): thermal conductivity 13.6 W/(m K) (298 K).", "Measured on Y2O3 (Ia-3): thermal conductivity 13.6 W/(m K) (295 K).", "Measured on Y2O3 (cubic, Ia-3): thermal conductivity 13.5 W/(m K) (single crystal, 300 K).", "Measured on Y2O3 (cubic, Ia-3): thermal conductivity 14 W/(m K) (polycrystal, 300 K).", "Measured on Y2O3 (Ia-3): thermal conductivity 13 W/(m K) (ceramic, 298 K, laser flash).", "Measured on Y2O3 (Ia-3): thermal conductivity 14 W/(m K) (293 K).", "Measured on Y2O3 (Ia-3): thermal conductivity 13.4 W/(m K) (single crystal, 298 K).", "Measured on Y2O3 (Ia-3): thermal conductivity 13.5 W/(m K) (approximate value)."], "structure": {"cell": {"a": 3.656, "c": 5.847}, "sites": [["Y", "2d", "1/3", "2/3", 0.2492], ["O", "1a", 0, 0, 0], ["O", "2d", "1/3", "2/3", 0.6467]], "relaxed_in": "r²SCAN", "starting_structure": "a calculated one from the Open Quantum Materials Database"}, "ground_state": {"method": "r²SCAN", "program": "dft", "energy_above_hull_meV_per_atom": 55, "magnetic_order": "none"}, "notes_on_the_results": {"notes": ["The conductivity would be 15% higher without four-phonon scattering, and 1% lower in the relaxation-time approximation.", "Our own correction for the longest sound waves, which phono3py's mesh samples poorly, gives 9% of the conductivity.", "Tunnelling isn't calculated again for the mean values without four-phonon scattering, with one isotope of each element and in grains, but is held at 0.35 W/(m K).", "By the fitted force constants, the lowest optical mode at Γ is 141 cm⁻¹, moving the atoms mostly perpendicular to c, with 95% of its kinetic energy on Y; and the lowest mode of the waves that double the cell, at A, is 82 cm⁻¹, moving the atoms mostly perpendicular to c, with 89% of its kinetic energy on Y and 11% on O (11% on O2).", "A separate calculation of its harmonic spectrum, by frozen waves, found no imaginary mode at its own wavevectors.", "The remaining notes are on the crystal's structure and ground state.", "The crystal lies 55 meV per atom above another structure of this formula, a measured one (COD 1513300) in space group Ia-3."]}, "run_times": {"this_property": ["Drawing of randomly displaced supercells: 1 s on 4 vCPUs (AMD EPYC).", "r²SCAN single point, 118 runs: from 5 s (20 atoms, 2×2×2 k-mesh) to 20 s (30 atoms, 18 k-points) on 4 vCPUs, summing to 18 min.", "r²SCAN DFPT permittivity and Born charges with their ground state (5 atoms, 196 k-points, further k-points of its own for the field's response): 10 s on 4 vCPUs (Intel Xeon Platinum 8488C).", "phono3py and FourPhonon, phonon Boltzmann transport with three-phonon scattering and randomly sampled four-phonon processes, after a fit of force constants to given forces (5 atoms, 3,179 three-phonon q-points): 3.6 min on 16 vCPUs (AMD EPYC).", "Together these used 2.1 vCPU-hours."]}}